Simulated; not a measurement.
{"material": "amorphous Zr₀.₉Y₀.₁O₁.₉₅ on Si", "family": "amorphous insulators on silicon, germanium and other cubic channels", "design": {"channel": "Si", "host": "Zr", "guest": "Y", "share": 0.1, "nitrogen": 0}, "what": "one periodic stack of amorphous Zr₀.₉Y₀.₁O₁.₉₅ and Si(001), with two interfaces", "formula": "Y4Zr34O90Si88", "method": "A stack is periodic, with two abrupt interfaces on Si(001), and has no native oxide, interlayer, hydrogen or fixed charge. The insulator has just enough extra anions to take the electrons of the faces' cut bonds. The insulator was melted and quenched between the faces by the learned potential PET-MAD, with every mass set to 25 u, under restraints that keep the channel whole, its back bonds free of anions, the anions apart and the film unpolarised. Then r²SCAN relaxed it for up to about eight steps at one k-point, with the channel's inner planes held, and lined up the two sides by the potentials at their atoms. The insulator's edges are medians over 6 cells of the glass alone, which PET-MAD quenched and r²SCAN relaxed. They are from PBE0 with 1/ε∞ of exact exchange, in one snapshot of PET-MAD's zero-point and 300 K vibrations. The channel's edges are HSE06's at r²SCAN's lattice, with the valence edge raised as spin–orbit coupling raises r²SCAN's. The code is our DFT code, but for the channel's lattice and spin–orbit shift and the glass's ε∞, which are VASP's.", "check_against_measurements": {"summary": "This method failed its check, against internal photoemission from one group on 12 channels and photoemission from seven groups on silicon. Between channels, a change in the insulator's conduction edge over the channel's valence edge was 0.68 eV off (root mean square), where 0.5 was allowed and predicting no change gives 0.70. A change of insulator was 0.69 eV off for electrons, against 0.64, and 0.87 for holes, against 0.92. Without silica, both were about twice as far off as predicting no change. Against internal photoemission, the conduction edges of insulators other than silica lay 0.5 eV too low on silicon, on average, and 0.5 eV too high on germanium. Barriers for holes were 0.7 eV too high on average, and Al₂O₃'s and HfO₂'s on silicon 0.9 to 2.3 eV too high. Nine of the alloy channels weren't compared, SiGe among them. The channel's gap, which the barrier for electrons subtracts, is unchecked, as are the density, the permittivity and the bonds.", "properties": {}}, "caveats": ["The potential feels no long-range field, and it sets where the ions near the interface end up, and so the interface's dipole. Melting eight pairs again in r²SCAN moved their mean barriers by up to 0.7 eV, and the standard errors leave that out.", "A stack has a gap if r²SCAN gives it over 0.3 eV at its one k-point. The others are averaged in, and the mean is unsound if they are the majority.", "By our own rule, a cell is partly crystallised if its cations' strongest Bragg peak is over half a perfect crystal's. Glassy ones have 0.15 to 0.4 of it, and some lie between.", "The hybrid's gaps of these glasses can miss those of real films by about 2 eV either way. Silica's is 9.9 eV against a measured 8.9 (Afanas'ev and Stesmans, 2000)."], "why_null": "On silicon, melts by this potential put the conduction edges of Al₂O₃, AlN and ZrO₂ 0.9 to 1.7 eV below those from internal photoemission, so such melts' barriers are left null where the cations are mostly Al or mostly Zr.", "against_photoemission": "This very pair wasn't compared. In the check's ZrO₂ on Si, the insulator's conduction edge over the channel's valence edge is 0.57 eV below the median of 3 series of measurements (whose values span 1.0 eV), and the barrier for holes is 0.30 eV above the median of 3 series of measurements (whose values span 0.6 eV). This design may miss by another amount.", "this_stack": {"electron_barrier_ev": null, "hole_barrier_ev": null, "r2scan_gap_at_one_k_point_ev": 1.246}, "mean_of_all_stacks": {"electron_barrier_ev": null, "hole_barrier_ev": null, "percent_with_a_gap": 100.0}, "partly_crystallised": false, "strongest_bragg_peak_of_the_cations": 0.247, "mean_atom_of_the_channel_faces": {"bonds_to_insulator_anions": 2.0, "bonds_to_insulator_cations": 0.0, "bonds_along_the_face": 0.0, "share_with_under_four_bonds": 0.0}, "largest_force_left_ev_angstrom": 0.073, "quench_ps": 13.8, "structure_from_learned_potential": {"lattice_angstrom": [[10.88, 0.0, 0.0], [0.0, 10.88, 0.0], [0.0, 0.0, 30.222]], "sites_fractional": [["Si", 0.9865, 0.9694, 0.4554], ["Si", 0.2594, 0.2888, 0.4537], ["Si", 0.9687, 0.5037, 0.4446], ["Si", 0.2777, 0.7497, 0.4463], ["Si", 0.4628, 0.9816, 0.452], ["Si", 0.7885, 0.2711, 0.4491], ["Si", 0.4945, 0.4691, 0.4546], ["Si", 0.7665, 0.7729, 0.4494], ["Si", 0.1231, 0.3905, 0.4057], ["Si", 0.3592, 0.1295, 0.4089], ["Si", 0.1247, 0.8635, 0.4076], ["Si", 0.3944, 0.6161, 0.4046], ["Si", 0.6303, 0.3649, 0.4069], ["Si", 0.8914, 0.1216, 0.4077], ["Si", 0.6216, 0.886, 0.4084], ["Si", 0.8592, 0.6326, 0.3995], ["Si", 0.0061, 0.2528, 0.3611], ["Si", 0.244, 0.9981, 0.3619], ["Si", 0.9997, 0.7494, 0.3592], ["Si", 0.2548, 0.5041, 0.36], ["Si", 0.496, 0.2452, 0.3622], ["Si", 0.7527, 0.0054, 0.3622], ["Si", 0.5074, 0.7536, 0.3607], ["Si", 0.7417, 0.4958, 0.3589], ["Si", 0.125, 0.125, 0.315], ["Si", 0.375, 0.375, 0.315], ["Si", 0.125, 0.625, 0.315], ["Si", 0.375, 0.875, 0.315], ["Si", 0.625, 0.125, 0.315], ["Si", 0.875, 0.375, 0.315], ["Si", 0.625, 0.625, 0.315], ["Si", 0.875, 0.875, 0.315], ["Si", 0.0, 0.0, 0.27], ["Si", 0.25, 0.25, 0.27], ["Si", 0.0, 0.5, 0.27], ["Si", 0.25, 0.75, 0.27], ["Si", 0.5, 0.0, 0.27], ["Si", 0.75, 0.25, 0.27], ["Si", 0.5, 0.5, 0.27], ["Si", 0.75, 0.75, 0.27], ["Si", 0.125, 0.375, 0.225], ["Si", 0.375, 0.125, 0.225], ["Si", 0.125, 0.875, 0.225], ["Si", 0.375, 0.625, 0.225], ["Si", 0.625, 0.375, 0.225], ["Si", 0.875, 0.125, 0.225], ["Si", 0.625, 0.875, 0.225], ["Si", 0.875, 0.625, 0.225], ["Si", 0.0, 0.25, 0.18], ["Si", 0.25, 0.0, 0.18], ["Si", 0.0, 0.75, 0.18], ["Si", 0.25, 0.5, 0.18], ["Si", 0.5, 0.25, 0.18], ["Si", 0.75, 0.0, 0.18], ["Si", 0.5, 0.75, 0.18], ["Si", 0.75, 0.5, 0.18], ["Si", 0.125, 0.125, 0.135], ["Si", 0.375, 0.375, 0.135], ["Si", 0.125, 0.625, 0.135], ["Si", 0.375, 0.875, 0.135], ["Si", 0.625, 0.125, 0.135], ["Si", 0.875, 0.375, 0.135], ["Si", 0.625, 0.625, 0.135], ["Si", 0.875, 0.875, 0.135], ["Si", 0.9972, 0.0018, 0.0879], ["Si", 0.2473, 0.2535, 0.0921], ["Si", 0.9977, 0.5018, 0.089], ["Si", 0.2484, 0.7522, 0.086], ["Si", 0.4967, 0.0035, 0.0884], ["Si", 0.7481, 0.2523, 0.0866], ["Si", 0.4957, 0.5034, 0.0892], ["Si", 0.7436, 0.7575, 0.0917], ["Si", 0.1231, 0.3701, 0.0453], ["Si", 0.3726, 0.1389, 0.046], ["Si", 0.1174, 0.8769, 0.0399], ["Si", 0.3772, 0.6264, 0.0398], ["Si", 0.6153, 0.3791, 0.0426], ["Si", 0.8726, 0.1253, 0.0397], ["Si", 0.6256, 0.8814, 0.0433], ["Si", 0.8682, 0.6353, 0.0482], ["Si", 0.024, 0.228, 0.9961], ["Si", 0.235, 0.029, 0.0028], ["Si", 0.9574, 0.7743, 0.9976], ["Si", 0.262, 0.4751, 0.0005], ["Si", 0.4715, 0.2762, 0.9944], ["Si", 0.7573, 0.9888, 0.9931], ["Si", 0.5335, 0.7333, 0.9974], ["Si", 0.7329, 0.5242, 0.004], ["O", 0.1395, 0.1918, 0.6872], ["O", 0.4269, 0.4747, 0.8218], ["O", 0.2018, 0.0005, 0.8852], ["Zr", 0.1829, 0.4936, 0.7255], ["O", 0.5253, 0.8747, 0.6957], ["O", 0.4074, 0.3463, 0.6361], ["O", 0.1286, 0.6024, 0.5728], ["O", 0.4786, 0.0298, 0.5025], ["O", 0.5625, 0.6437, 0.6691], ["O", 0.3623, 0.0177, 0.7717], ["O", 0.2445, 0.7583, 0.9276], ["O", 0.1221, 0.0445, 0.7721], ["Zr", 0.5121, 0.0499, 0.722], ["O", 0.2044, 0.0652, 0.5933], ["O", 0.9879, 0.6935, 0.9548], ["O", 0.8723, 0.8727, 0.4625], ["O", 0.6222, 0.1517, 0.6898], ["O", 0.9883, 0.0625, 0.8563], ["Zr", 0.6243, 0.6332, 0.5451], ["O", 0.0418, 0.7678, 0.8671], ["O", 0.7838, 0.6053, 0.703], ["Zr", 0.8665, 0.8405, 0.6234], ["O", 0.2077, 0.5022, 0.6574], ["O", 0.5637, 0.5137, 0.602], ["O", 0.9911, 0.4201, 0.5463], ["O", 0.0784, 0.8392, 0.6259], ["O", 0.9008, 0.8516, 0.693], ["Zr", 0.7387, 0.553, 0.6399], ["Zr", 0.3024, 0.6882, 0.5549], ["Zr", 0.3971, 0.5353, 0.6523], ["O", 0.7809, 0.5195, 0.5623], ["O", 0.9244, 0.6341, 0.6255], ["O", 0.3629, 0.3761, 0.9794], ["O", 0.0815, 0.6617, 0.7091], ["Zr", 0.283, 0.191, 0.6356], ["Zr", 0.3547, 0.8881, 0.9123], ["O", 0.9411, 0.8318, 0.7905], ["Zr", 0.4873, 0.3555, 0.5735], ["O", 0.6533, 0.2772, 0.5795], ["O", 0.7101, 0.2823, 0.7904], ["Y", 0.8752, 0.667, 0.8454], ["O", 0.171, 0.5702, 0.788], ["O", 0.5134, 0.2293, 0.9459], ["Zr", 0.1703, 0.3954, 0.5545], ["O", 0.7578, 0.2239, 0.4986], ["Zr", 0.752, 0.9133, 0.8072], ["O", 0.8762, 0.3923, 0.4633], ["O", 0.4774, 0.9966, 0.8718], ["Zr", 0.2511, 0.1618, 0.747], ["O", 0.7046, 0.9397, 0.6338], ["Zr", 0.95, 0.6167, 0.549], ["O", 0.9875, 0.2943, 0.8621], ["O", 0.2451, 0.8676, 0.5491], ["Zr", 0.8595, 0.4038, 0.9075], ["Zr", 0.1035, 0.1651, 0.8993], ["O", 0.9183, 0.0075, 0.6023], ["Zr", 0.4403, 0.9009, 0.8128], ["O", 0.8595, 0.8812, 0.9814], ["Zr", 0.8197, 0.331, 0.5489], ["O", 0.8961, 0.2472, 0.5978], ["O", 0.754, 0.2666, 0.8853], ["Zr", 0.5967, 0.6682, 0.9003], ["O", 0.2357, 0.2751, 0.8844], ["O", 0.3827, 0.3719, 0.4639], ["O", 0.0411, 0.0077, 0.5033], ["Y", 0.8109, 0.4029, 0.7383], ["O", 0.5062, 0.2693, 0.8561], ["O", 0.9974, 0.5961, 0.4854], ["Zr", 0.5362, 0.3407, 0.7927], ["Zr", 0.8485, 0.1887, 0.8275], ["O", 0.8107, 0.447, 0.9682], ["Zr", 0.3236, 0.6353, 0.8207], ["O", 0.1805, 0.5144, 0.959], ["O", 0.7181, 0.7074, 0.495], ["O", 0.0097, 0.4212, 0.7039], ["O", 0.4577, 0.7269, 0.7786], ["O", 0.5478, 0.4932, 0.5059], ["Zr", 0.9105, 0.7097, 0.7376], ["O", 0.8894, 0.1691, 0.6848], ["O", 0.7221, 0.0547, 0.8507], ["Zr", 0.3663, 0.0138, 0.5557], ["O", 0.4352, 0.2341, 0.7557], ["Zr", 0.6073, 0.1335, 0.897], ["O", 0.3504, 0.1023, 0.6888], ["O", 0.132, 0.1235, 0.976], ["O", 0.2528, 0.541, 0.8723], ["O", 0.9446, 0.3024, 0.7813], ["O", 0.7145, 0.7876, 0.8585], ["Zr", 0.0516, 0.4185, 0.8139], ["Y", 0.9703, 0.0279, 0.725], ["O", 0.7918, 0.3892, 0.659], ["O", 0.4831, 0.7423, 0.5595], ["O", 0.1449, 0.3051, 0.6103], ["O", 0.2614, 0.8252, 0.8223], ["O", 0.9869, 0.2719, 0.9459], ["Zr", 0.1217, 0.6353, 0.9137], ["O", 0.7305, 0.7482, 0.7671], ["Zr", 0.587, 0.6608, 0.7375], ["O", 0.3701, 0.5346, 0.7175], ["Zr", 0.0672, 0.9528, 0.5678], ["O", 0.7064, 0.7262, 0.6017], ["O", 0.6434, 0.6321, 0.9786], ["O", 0.2551, 0.67, 0.491], ["Zr", 0.5557, 0.8321, 0.6334], ["O", 0.3693, 0.8647, 0.4583], ["O", 0.4988, 0.5199, 0.9104], ["O", 0.6174, 0.4874, 0.7552], ["Zr", 0.9941, 0.296, 0.6567], ["O", 0.195, 0.2815, 0.5025], ["O", 0.3781, 0.2044, 0.5697], ["Zr", 0.1149, 0.6675, 0.6421], ["O", 0.3152, 0.6932, 0.6259], ["O", 0.8436, 0.0557, 0.7769], ["Y", 0.7413, 0.1442, 0.634], ["O", 0.9425, 0.7984, 0.5572], ["O", 0.3373, 0.4858, 0.5615], ["Zr", 0.3867, 0.3963, 0.8849], ["O", 0.9191, 0.5489, 0.7844], ["O", 0.9931, 0.5189, 0.8744], ["O", 0.7486, 0.5494, 0.8854], ["O", 0.1888, 0.3375, 0.7679], ["O", 0.6928, 0.0435, 0.9492], ["O", 0.3346, 0.9841, 0.9667], ["O", 0.4509, 0.744, 0.8647], ["Zr", 0.0972, 0.9176, 0.8342], ["O", 0.5073, 0.7894, 0.9475], ["O", 0.593, 0.9598, 0.7784], ["O", 0.4601, 0.9719, 0.6067]]}, "structure_after_r2scan": {"lattice_angstrom": [[10.88, 0.0, 0.0], [0.0, 10.88, 0.0], [0.0, 0.0, 30.222]], "sites_fractional": [["Si", 0.9899, 0.9653, 0.4558], ["Si", 0.2642, 0.2828, 0.4531], ["Si", 0.9718, 0.4976, 0.4447], ["Si", 0.2815, 0.7455, 0.4471], ["Si", 0.4661, 0.9765, 0.4522], ["Si", 0.7904, 0.2667, 0.4488], ["Si", 0.4966, 0.4648, 0.4537], ["Si", 0.7707, 0.7699, 0.4499], ["Si", 0.1264, 0.386, 0.4063], ["Si", 0.3626, 0.1245, 0.4092], ["Si", 0.1272, 0.8597, 0.4085], ["Si", 0.3962, 0.6139, 0.4047], ["Si", 0.6329, 0.3622, 0.4067], ["Si", 0.8942, 0.1183, 0.408], ["Si", 0.6241, 0.8819, 0.409], ["Si", 0.8629, 0.6292, 0.4003], ["Si", 0.0062, 0.2517, 0.361], ["Si", 0.2442, 0.9962, 0.362], ["Si", 0.0002, 0.7489, 0.3593], ["Si", 0.2547, 0.5032, 0.3601], ["Si", 0.4962, 0.2444, 0.362], ["Si", 0.7532, 0.0038, 0.3623], ["Si", 0.5077, 0.7526, 0.3606], ["Si", 0.7429, 0.4958, 0.3589], ["Si", 0.125, 0.125, 0.315], ["Si", 0.375, 0.375, 0.315], ["Si", 0.125, 0.625, 0.315], ["Si", 0.375, 0.875, 0.315], ["Si", 0.625, 0.125, 0.315], ["Si", 0.875, 0.375, 0.315], ["Si", 0.625, 0.625, 0.315], ["Si", 0.875, 0.875, 0.315], ["Si", 0.0, 0.0, 0.27], ["Si", 0.25, 0.25, 0.27], ["Si", 0.0, 0.5, 0.27], ["Si", 0.25, 0.75, 0.27], ["Si", 0.5, 0.0, 0.27], ["Si", 0.75, 0.25, 0.27], ["Si", 0.5, 0.5, 0.27], ["Si", 0.75, 0.75, 0.27], ["Si", 0.125, 0.375, 0.225], ["Si", 0.375, 0.125, 0.225], ["Si", 0.125, 0.875, 0.225], ["Si", 0.375, 0.625, 0.225], ["Si", 0.625, 0.375, 0.225], ["Si", 0.875, 0.125, 0.225], ["Si", 0.625, 0.875, 0.225], ["Si", 0.875, 0.625, 0.225], ["Si", 0.0, 0.25, 0.18], ["Si", 0.25, 0.0, 0.18], ["Si", 0.0, 0.75, 0.18], ["Si", 0.25, 0.5, 0.18], ["Si", 0.5, 0.25, 0.18], ["Si", 0.75, 0.0, 0.18], ["Si", 0.5, 0.75, 0.18], ["Si", 0.75, 0.5, 0.18], ["Si", 0.125, 0.125, 0.135], ["Si", 0.375, 0.375, 0.135], ["Si", 0.125, 0.625, 0.135], ["Si", 0.375, 0.875, 0.135], ["Si", 0.625, 0.125, 0.135], ["Si", 0.875, 0.375, 0.135], ["Si", 0.625, 0.625, 0.135], ["Si", 0.875, 0.875, 0.135], ["Si", 0.9985, 0.0003, 0.0882], ["Si", 0.2498, 0.251, 0.0923], ["Si", 0.9991, 0.5005, 0.0895], ["Si", 0.2493, 0.7511, 0.0866], ["Si", 0.4979, 0.0027, 0.0887], ["Si", 0.7485, 0.2514, 0.087], ["Si", 0.497, 0.5013, 0.0892], ["Si", 0.746, 0.7549, 0.0916], ["Si", 0.124, 0.3676, 0.0465], ["Si", 0.3757, 0.1371, 0.0452], ["Si", 0.1181, 0.8739, 0.0403], ["Si", 0.3784, 0.6258, 0.0404], ["Si", 0.6159, 0.3756, 0.042], ["Si", 0.8741, 0.1247, 0.0405], ["Si", 0.6264, 0.8795, 0.044], ["Si", 0.872, 0.6329, 0.0479], ["Si", 0.0284, 0.2241, 0.9975], ["Si", 0.2384, 0.0234, 0.0037], ["Si", 0.9586, 0.7733, 0.9973], ["Si", 0.2619, 0.4744, 0.0027], ["Si", 0.4703, 0.2765, 0.9931], ["Si", 0.7586, 0.9874, 0.9952], ["Si", 0.5372, 0.7295, 0.9984], ["Si", 0.737, 0.5196, 0.005], ["O", 0.1507, 0.1842, 0.688], ["O", 0.4356, 0.4612, 0.8243], ["O", 0.2074, 0.9935, 0.8858], ["Zr", 0.1918, 0.4819, 0.7265], ["O", 0.5344, 0.8576, 0.696], ["O", 0.416, 0.3327, 0.6367], ["O", 0.1362, 0.5905, 0.5733], ["O", 0.4873, 0.0249, 0.5027], ["O", 0.57, 0.6284, 0.6693], ["O", 0.3711, 0.0022, 0.7715], ["O", 0.25, 0.7508, 0.9292], ["O", 0.1315, 0.0315, 0.7727], ["Zr", 0.5205, 0.0341, 0.7216], ["O", 0.2133, 0.0521, 0.5942], ["O", 0.9897, 0.6964, 0.9534], ["O", 0.8745, 0.8706, 0.4643], ["O", 0.6342, 0.1338, 0.6901], ["O", 0.9961, 0.0541, 0.8568], ["Zr", 0.6323, 0.6222, 0.5446], ["O", 0.0498, 0.7595, 0.8667], ["O", 0.7913, 0.5952, 0.7034], ["Zr", 0.8757, 0.8274, 0.6239], ["O", 0.2141, 0.488, 0.6582], ["O", 0.5722, 0.5001, 0.6019], ["O", 0.9979, 0.4099, 0.5468], ["O", 0.0861, 0.8262, 0.6269], ["O", 0.9112, 0.8406, 0.6936], ["Zr", 0.7456, 0.5401, 0.6401], ["Zr", 0.3093, 0.6767, 0.5552], ["Zr", 0.4035, 0.5216, 0.652], ["O", 0.7876, 0.5086, 0.5624], ["O", 0.9325, 0.6207, 0.626], ["O", 0.3618, 0.378, 0.9793], ["O", 0.0913, 0.65, 0.7102], ["Zr", 0.2904, 0.1786, 0.6358], ["Zr", 0.3585, 0.8804, 0.9125], ["O", 0.9488, 0.8216, 0.7906], ["Zr", 0.4949, 0.3424, 0.5738], ["O", 0.6614, 0.2663, 0.5801], ["O", 0.7177, 0.2743, 0.7914], ["Y", 0.8838, 0.6581, 0.8456], ["O", 0.1837, 0.5564, 0.7901], ["O", 0.506, 0.2367, 0.9422], ["Zr", 0.1768, 0.3841, 0.5543], ["O", 0.7612, 0.2164, 0.4984], ["Zr", 0.7615, 0.9033, 0.8073], ["O", 0.8778, 0.3879, 0.4644], ["O", 0.4846, 0.9862, 0.872], ["Zr", 0.2614, 0.1491, 0.7472], ["O", 0.7139, 0.925, 0.6347], ["Zr", 0.9574, 0.6055, 0.5491], ["O", 0.9945, 0.2852, 0.8635], ["O", 0.2527, 0.8557, 0.5506], ["Zr", 0.8664, 0.3957, 0.9087], ["Zr", 0.1097, 0.158, 0.9004], ["O", 0.9271, 0.995, 0.6036], ["Zr", 0.4503, 0.8875, 0.8132], ["O", 0.8608, 0.8813, 0.9816], ["Zr", 0.8265, 0.3203, 0.5484], ["O", 0.9031, 0.2373, 0.598], ["O", 0.7615, 0.2572, 0.8865], ["Zr", 0.6054, 0.6601, 0.9019], ["O", 0.2432, 0.2673, 0.8859], ["O", 0.3857, 0.3678, 0.4648], ["O", 0.046, 0.0004, 0.5042], ["Y", 0.8205, 0.3945, 0.7394], ["O", 0.5157, 0.2568, 0.8556], ["O", 0.0037, 0.5883, 0.4861], ["Zr", 0.5432, 0.3311, 0.7924], ["Zr", 0.8556, 0.1796, 0.8283], ["O", 0.8143, 0.4418, 0.9689], ["Zr", 0.3344, 0.6212, 0.8241], ["O", 0.1725, 0.5152, 0.9634], ["O", 0.7243, 0.7031, 0.4959], ["O", 0.018, 0.4086, 0.7053], ["O", 0.4661, 0.7126, 0.7801], ["O", 0.5519, 0.489, 0.505], ["Zr", 0.9184, 0.6987, 0.7378], ["O", 0.9007, 0.1556, 0.6841], ["O", 0.7288, 0.045, 0.8514], ["Zr", 0.3758, 0.0014, 0.5556], ["O", 0.4445, 0.2197, 0.756], ["Zr", 0.6131, 0.1251, 0.8965], ["O", 0.3593, 0.0883, 0.6889], ["O", 0.1357, 0.1189, 0.9774], ["O", 0.2651, 0.5316, 0.8765], ["O", 0.952, 0.2933, 0.7829], ["O", 0.7236, 0.7802, 0.8588], ["Zr", 0.0611, 0.4081, 0.8149], ["Y", 0.9792, 0.0165, 0.7255], ["O", 0.8029, 0.3785, 0.6605], ["O", 0.4905, 0.7288, 0.5615], ["O", 0.1524, 0.2929, 0.6099], ["O", 0.273, 0.816, 0.8257], ["O", 0.9915, 0.2668, 0.9471], ["Zr", 0.1265, 0.6286, 0.9147], ["O", 0.7393, 0.737, 0.7678], ["Zr", 0.5949, 0.6513, 0.7375], ["O", 0.3777, 0.5201, 0.7174], ["Zr", 0.0754, 0.9418, 0.5679], ["O", 0.7147, 0.7127, 0.6024], ["O", 0.6476, 0.6285, 0.98], ["O", 0.2615, 0.6624, 0.4916], ["Zr", 0.5643, 0.8177, 0.6328], ["O", 0.3705, 0.8615, 0.4614], ["O", 0.5109, 0.5109, 0.9115], ["O", 0.625, 0.4787, 0.7561], ["Zr", 0.0018, 0.2859, 0.6569], ["O", 0.2017, 0.2711, 0.5025], ["O", 0.3876, 0.1901, 0.5711], ["Zr", 0.1228, 0.6549, 0.6428], ["O", 0.3208, 0.6799, 0.627], ["O", 0.8531, 0.0469, 0.7778], ["Y", 0.752, 0.1288, 0.6333], ["O", 0.952, 0.7872, 0.5584], ["O", 0.3444, 0.4735, 0.5631], ["Zr", 0.401, 0.3799, 0.8887], ["O", 0.9295, 0.5391, 0.785], ["O", 0.0015, 0.5099, 0.8751], ["O", 0.7579, 0.5425, 0.8863], ["O", 0.1969, 0.3239, 0.769], ["O", 0.6908, 0.0456, 0.952], ["O", 0.3351, 0.9761, 0.9669], ["O", 0.4607, 0.7335, 0.8662], ["Zr", 0.1066, 0.91, 0.8344], ["O", 0.5112, 0.7838, 0.9484], ["O", 0.6023, 0.9485, 0.7783], ["O", 0.4712, 0.9586, 0.6064]]}, "definitions": "The barrier for holes is the channel's valence edge less the insulator's, and that for electrons is the insulator's conduction edge less the channel's. By our own rule, the glass's valence edge passes over one filled level for every 20 anions, which in oxides usually puts it 0.2 to 0.7 eV under the highest, and with nitrogen can put it further. Its conduction edge passes over up to as many empty levels that are spread over fewer than ten atoms.", "run_times": ["r²SCAN and HSE06 on the channel's crystal in our DFT code (8 atoms): 26 s on 16 vCPUs (Intel Xeon).", "melt, quench and vibrations of the glass with PET-MAD, 6 runs (103 atoms): 875 to 2,463 s each on 4 vCPUs (AMD EPYC, Intel Xeon).", "r²SCAN relaxation of the glass in our DFT code, 6 runs (103 atoms): 186 to 377 s each on 16 vCPUs (AMD EPYC).", "levels of the glass in our DFT code, once with HSE06 and twice with dielectric-dependent PBE0, 6 runs (103 atoms): 260 to 349 s each on 16 vCPUs (AMD EPYC, Intel Xeon).", "melt and quench of the insulator on the channel with PET-MAD, 10 runs (216 atoms): 528 to 1,448 s each on 16 vCPUs (AMD EPYC, Intel Xeon).", "r²SCAN relaxation of the stack in our DFT code, 10 runs (216 atoms): 92 to 184 s each on 16 vCPUs (AMD EPYC, Intel Xeon)."]}